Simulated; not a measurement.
{"formula": "MgSn(CO3)2", "space_group": "R-3", "property": "Bader charges", "method": {"name": "r²SCAN, with Bader's analysis of the density", "program": "our DFT code", "known_error": "In our tests on over 100 crystals, our DFT code's and VASP's mean charges of an element differed by 0.01 e in the median, and by about 0.3 e at most, in perchlorates, where our DFT code's match a calculation with all the electrons."}, "notes": ["A Bader charge is not an oxidation state: in a salt it's usually smaller, and in an alloy it also counts how the atoms share the space.", "Our own script averages the atoms' charges, and gives any maximum of the density on a bond between two like atoms of a non-metal or metalloid to those atoms.", "The values leave out spin–orbit coupling.", "The remaining notes are on the crystal's structure and ground state.", "The gap in r²SCAN is typically 20 to 30% too narrow, by our tests."], "structure": {"cell": {"a": 4.903, "c": 16.439}, "sites": [["Mg", "3a", 0, 0, 0], ["Sn", "3b", 0, 0, 0.5], ["C", "6c", 0, 0, 0.2607], ["O", "18f", 0.0484, 0.4358, 0.4074]], "relaxed_in": "r²SCAN", "starting_structure": "a calculated one, made by putting other elements into a structure from the Materials Project or the Crystallography Open Database and relaxing it with the learned potential PET-OMat"}, "values": {"mean_charges_e": {"Mg": 1.79, "Sn": 1.57, "C": 2.37, "O": -1.35}, "mean_basin_volumes_Å3": {"Mg": 4.7, "Sn": 19.4, "C": 3.1, "O": 14.0}}, "ground_state": {"method": "r²SCAN", "program": "our DFT code", "energy_above_hull_meV_per_atom": 101, "magnetic_order": "none"}, "run_times": {"this_property": ["Our DFT code, r²SCAN single point with Bader charges (10 atoms, 432 k-points): 14 s on 4 vCPUs (AMD EPYC)."]}}